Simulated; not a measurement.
{"material": "GaN with P on 8.33% of the anion sites, stress-free", "series": ["Wurtzites with 4 P on anion sites, in a cell of 48 formula units, stress-free: the host changes", "GaN with n P on anion sites, in a cell of 48 formula units, stress-free: the number n changes"], "method": "Plane-wave PAW DFT in our DFT code, with static nuclei, in a neutral periodic cell of 48 formula units, Ga48P4N44. Structures were searched with the learned potential PET-MAD, which also proposed the steps, and relaxed on r²SCAN+rVV10's forces at the k-point (¼, ¼, ¼). Values in r²SCAN, PBEsol and LDA are each relaxed again in that functional, on its own lattice, and HSE06's are single points on the r²SCAN+rVV10 structures. Energies, gaps and charges are taken on four k-points that include Γ, after a search for lower electronic states, which also tries spin in the main method, and in the others if the gap is narrow. A gap is between the last filled and the first empty level there, a defect's included. The smooth cutoff is centred at 570 eV, or 510 eV in HSE06. The cell's size and c/a are free, and it keeps its hexagonal shape. Coordinations are Hoppe's effective ones, with their weighted bond lengths. The dopants' and vacancies' sites aren't searched again in the reversed state, so it can differ in energy. Uniform reversal is a climbing elastic band on which the columns of atoms along c are held in step. The atoms are otherwise free. A barrier is its top over the starting state. That top wasn't tested for a second unstable direction, so a lower way may lie beside it. The polarisation is half the charge that a reversal moves along c, by Berry phases. Those phases, and the images' and the reversed state's energies, are at (¼, ¼, ¼). The steepest slope is the field along c at which the band's own path would run downhill throughout. Nothing is relaxed in a field, so it only estimates the intrinsic coercive field. Real films switch by nuclei and moving walls, at lower fields. The free path holds no atoms, and its barrier depends on the cell's size. It was searched with PET-MAD, on which its way between the saddles rests. The other methods have only the saddle that is highest in the main one.", "known_errors": ["The checks against measurements give mean differences, for r²SCAN+rVV10 unless another method is named. Our marks were set beforehand. A value's is in brackets, and changes between compositions or stresses have to be within 50% of their size, with 80% going the right way.", "The polarisation, against the remanent one of AlScN, AlBN, AlYN, AlGdN, GaScN and ZnMgO films: 7% off on 15 values (mark 10%); the changes are 37% off; 6 of 6 go the right way. This met our marks.", "The steepest slope of a uniform reversal's energy against its polarisation, in stress-free cells, against alloy films' coercive fields: 4.0 times as large on 9 values (mark 50%). This missed our marks. In clamped AlScN it's 6 times. Films switch by nuclei and moving walls.", "That slope's relative changes, against those of coercive fields: the changes are 39% off; 12 of 14 go the right way. This met our marks.", "Barriers have no measured values. Other dopants weren't checked, nor the effects of vacancies.", "VASP's r²SCAN+rVV10 differs by 1% on 6 barriers (of 228 meV per formula unit on average).", "In undoped crystals, on 24 barriers (of 409 meV per formula unit on average), the differences from the RPA are 3% for r²SCAN+rVV10, 4% for r²SCAN, 8% for PBEsol, 4% for LDA and 2% for HSE06.", "The free path is searched twice, the second time harder, and the lower sound one is kept. ", "Our DFT code warns that the Berry phases' mesh is coarse, but 2×2×4 k-points changed 7 polarisations by 0.2% at most.", "Another quasi-random arrangement of the dopants changed 12 uniform barriers by 4% on average, and 19 meV per formula unit at most."], "starting_state": {"r²SCAN+rVV10": {"a_A": 3.232, "c_A": 5.266, "c_over_a": 1.629, "mean_u": 0.3766, "least_and_most_buckling_of_a_column_A": [0.37, 0.71], "volume_per_cation_site_A3": 23.81, "by_element": {"Ga": {"coordination": 3.8, "bond_A": 1.965, "bader_charge_e": 1.61}, "N": {"coordination": 4.0, "bond_A": 1.957, "bader_charge_e": -1.65}, "P": {"coordination": 4.0, "bond_A": 2.247, "bader_charge_e": -1.13}}}, "gap_eV": {"r²SCAN+rVV10": 2.01, "HSE06": 2.8}}, "uniform_reversal": {"by the layered hexagonal structure": {"motion": "Each buckled layer flattens, and buckles the other way.", "barrier_meV_per_formula_unit": {"r²SCAN+rVV10": 525.0, "r²SCAN": 525.8, "PBEsol": 497.6, "LDA": 518.1, "HSE06": 522.8}, "polarisation_uC_per_cm2": {"r²SCAN+rVV10": 129.3, "r²SCAN": 128.7, "PBEsol": 128.9, "LDA": 131.6}, "steepest_slope_as_a_field_there_and_back_MV_per_cm": {"r²SCAN+rVV10": [38.7, 38.8], "r²SCAN": [39.2, 39.3], "PBEsol": [36.7, 36.8], "LDA": [38.6, 38.7]}, "reversed_state's_energy_meV_per_formula_unit": {"r²SCAN+rVV10": 0.0, "r²SCAN": 0.0, "PBEsol": 0.0, "LDA": 0.0}, "r²SCAN+rVV10": {"anions'_mean_travel_against_the_cations_A": 1.3, "effective_charge_of_an_anion_over_that_travel_e": -2.96, "images": {"charge_switched_uC_per_cm2": [0.0, 5.7, 17.6, 36.8, 61.4, 92.9, 129.3, 165.5, 196.5, 221.8, 241.4, 252.9, 258.6], "energy_meV_per_formula_unit": [0.0, 22.9, 86.3, 190.5, 328.0, 465.7, 525.6, 466.3, 331.7, 190.4, 84.0, 22.5, 0.0], "largest_force_left_eV_per_A": 0.04}}, "top": {"r²SCAN+rVV10": {"a_A": 3.341, "c_A": 4.929, "c_over_a": 1.475, "mean_u": 0.5, "least_and_most_buckling_of_a_column_A": [0.0, 0.0], "volume_per_cation_site_A3": 23.82, "by_element": {"Ga": {"coordination": 3.0, "bond_A": 1.925, "bader_charge_e": 1.64}, "N": {"coordination": 3.1, "bond_A": 1.913, "bader_charge_e": -1.68}, "P": {"coordination": 4.5, "bond_A": 2.27, "bader_charge_e": -1.14}}}, "gap_eV": {"r²SCAN+rVV10": 1.52, "HSE06": 2.27}}}}, "lowest_free_path_found": {"search": "PET-MAD relaxed 10 paths, towards 1 reversed state. The one that was kept, by its r²SCAN+rVV10 top, began as the route by the layered hexagonal structure, taken by single columns. It has 20 high summits in PET-MAD, of which r²SCAN+rVV10 refined 1.", "barrier_meV_per_formula_unit": {"r²SCAN+rVV10": 125.3, "r²SCAN": 118.5, "PBEsol": 118.1, "LDA": 126.0, "HSE06": 115.6}, "r²SCAN+rVV10": {"barrier_eV_per_cell": 6.01, "barrier_over_the_lowest_uniform_one": 0.24, "columns_at_the_top": {"under a fifth of the way": 7, "on their way": 1, "over four fifths of the way": 16}}, "top": {"r²SCAN+rVV10": {"a_A": 3.247, "c_A": 5.359, "c_over_a": 1.651, "mean_u": 0.5464, "least_and_most_buckling_of_a_column_A": [-0.74, 0.74], "volume_per_cation_site_A3": 24.46, "by_element": {"Ga": {"coordination": 3.8, "bond_A": 1.962, "bader_charge_e": 1.61}, "N": {"coordination": 3.9, "bond_A": 1.953, "bader_charge_e": -1.65}, "P": {"coordination": 4.0, "bond_A": 2.238, "bader_charge_e": -1.12}}}, "gap_eV": {"r²SCAN+rVV10": 1.87, "HSE06": 2.67}}}, "changes": {"from": "GaN, stress-free", "the barrier to uniform reversal by the layered hexagonal structure, in meV per formula unit": {"r²SCAN+rVV10": 34.8, "r²SCAN": 30.4, "PBEsol": 29.5, "LDA": 31.1, "HSE06": 33.1, "methods_agree_on_the_sign": "yes"}, "the barrier on the lowest free path found, in meV per formula unit": {"r²SCAN+rVV10": -0.9, "r²SCAN": -1.5, "PBEsol": -0.4, "LDA": -0.6, "HSE06": -0.8, "methods_agree_on_the_sign": "too close to tell"}, "the polarisation that reverses by the layered hexagonal structure, in μC/cm²": {"r²SCAN+rVV10": -4.9, "r²SCAN": -4.8, "PBEsol": -4.8, "LDA": -5.0, "methods_agree_on_the_sign": "yes"}}, "r²SCAN+rVV10_structure_at_the_top_by_the_layered_hexagonal_structure": {"cell_A": [[10.024, 0.0, 0.0], [0.0, 11.574, 0.0], [0.0, 0.0, 9.857]], "fractional_positions": {"Ga": "0.9985 0.0013 0.9692; 0.1677 0.2500 0.9691; 0.9794 0.1566 0.2192; 0.1645 0.4435 0.2191; 0.9985 0.0013 0.4692; 0.1677 0.2500 0.4691; 0.9794 0.1566 0.7192; 0.1645 0.4435 0.7191; 0.9976 0.5041 0.9691; 0.1614 0.7552 0.9692; 0.9968 0.6723 0.2191; 0.1644 0.9173 0.2192; 0.9976 0.5041 0.4691; 0.1614 0.7552 0.4692; 0.9968 0.6723 0.7191; 0.1644 0.9173 0.7192; 0.3333 0.9906 0.9692; 0.5022 0.2231 0.9692; 0.3554 0.1491 0.2191; 0.4990 0.4167 0.2191; 0.3333 0.9906 0.4692; 0.5022 0.2231 0.4692; 0.3554 0.1491 0.7191; 0.4990 0.4167 0.7191; 0.3113 0.5176 0.9692; 0.5023 0.7494 0.9691; 0.3333 0.6761 0.2191; 0.5052 0.9114 0.2191; 0.3113 0.5176 0.4692; 0.5023 0.7494 0.4691; 0.3333 0.6761 0.7191; 0.5052 0.9114 0.7191; 0.6698 0.9943 0.9692; 0.8327 0.2497 0.9692; 0.6691 0.1626 0.2192; 0.8339 0.4170 0.2191; 0.6698 0.9943 0.4692; 0.8327 0.2497 0.4692; 0.6691 0.1626 0.7192; 0.8339 0.4170 0.7191; 0.6872 0.5100 0.9691; 0.8354 0.7532 0.9691; 0.6681 0.6654 0.2191; 0.8313 0.9135 0.2192; 0.6872 0.5100 0.4691; 0.8354 0.7532 0.4691; 0.6681 0.6654 0.7191; 0.8313 0.9135 0.7192", "N": "0.9956 0.9944 0.2192; 0.9953 0.1652 0.4692; 0.1594 0.4237 0.4691; 0.9956 0.9944 0.7192; 0.9953 0.1652 0.9692; 0.1594 0.4237 0.9691; 0.9929 0.5089 0.2191; 0.1636 0.7527 0.2192; 0.9988 0.6695 0.4691; 0.1628 0.9185 0.4692; 0.9929 0.5089 0.7191; 0.1636 0.7527 0.7192; 0.9988 0.6695 0.9691; 0.1628 0.9185 0.9692; 0.3373 0.9872 0.2192; 0.5072 0.2429 0.2192; 0.3338 0.1532 0.4691; 0.3373 0.9872 0.7192; 0.5072 0.2429 0.7192; 0.3338 0.1532 0.9691; 0.3328 0.5134 0.2192; 0.5038 0.7481 0.2191; 0.3293 0.6795 0.4691; 0.5030 0.9139 0.4691; 0.3328 0.5134 0.7192; 0.5038 0.7481 0.7191; 0.3293 0.6795 0.9691; 0.5030 0.9139 0.9691; 0.6679 0.9972 0.2192; 0.8270 0.2513 0.2192; 0.6738 0.1577 0.4691; 0.8396 0.4153 0.4691; 0.6679 0.9972 0.7192; 0.8270 0.2513 0.7192; 0.6738 0.1577 0.9691; 0.8396 0.4153 0.9691; 0.6713 0.5015 0.2191; 0.8310 0.7506 0.2191; 0.6710 0.6722 0.4691; 0.8356 0.9161 0.4692; 0.6713 0.5015 0.7191; 0.8310 0.7506 0.7191; 0.6710 0.6722 0.9691; 0.8356 0.9161 0.9692", "P": "0.1701 0.2523 0.2192; 0.1701 0.2523 0.7192; 0.4966 0.4144 0.4691; 0.4966 0.4144 0.9691"}}, "run_times": ["one route's r²SCAN+rVV10 relaxations and elastic bands in our DFT code, with starts and steps from PET-MAD (96 atoms): 1,014 s on 8 vCPUs (AMD EPYC 9755).", "a search for paths with PET-MAD, and its r²SCAN+rVV10 saddles in our DFT code, 2 runs (96 atoms): 2,483 to 6,589 s each on 16 vCPUs (AMD EPYC 9755).", "r²SCAN+rVV10 single points in our DFT code, with a search for lower electronic states and Bader charges (96 atoms): 879 s on 8 vCPUs (AMD EPYC 9755).", "the phases, bands and saddle relaxed again in r²SCAN, in our DFT code, with steps from PET-MAD (96 atoms): 882 s on 8 vCPUs (AMD EPYC 9755).", "r²SCAN single points in our DFT code, with a search for lower electronic states (96 atoms): 153 s on 8 vCPUs (AMD EPYC 9755).", "the phases, bands and saddle relaxed again in PBEsol, in our DFT code, with steps from PET-MAD (96 atoms): 475 s on 8 vCPUs (AMD EPYC 9755).", "PBEsol single points in our DFT code, with a search for lower electronic states (96 atoms): 83 s on 8 vCPUs (AMD EPYC 9755).", "the phases, bands and saddle relaxed again in LDA, in our DFT code, with steps from PET-MAD (96 atoms): 355 s on 8 vCPUs (AMD EPYC 9755).", "LDA single points in our DFT code, with a search for lower electronic states (96 atoms): 75 s on 8 vCPUs (AMD EPYC 9755).", "HSE06 single points in our DFT code, with a search for lower electronic states (96 atoms): 35 s on one H100.", "r²SCAN+rVV10 single points in our DFT code, with a search for lower electronic states and Berry phases (96 atoms): 266 s on 8 vCPUs (AMD EPYC 9755).", "r²SCAN single points in our DFT code, with a search for lower electronic states and Berry phases (96 atoms): 199 s on 8 vCPUs (AMD EPYC 9755).", "PBEsol single points in our DFT code, with a search for lower electronic states and Berry phases (96 atoms): 161 s on 8 vCPUs (AMD EPYC 9755).", "LDA single points in our DFT code, with a search for lower electronic states and Berry phases (96 atoms): 136 s on 8 vCPUs (AMD EPYC 9755)."]}